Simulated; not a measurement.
{"formula": "HfTaMn2Ir2Al2", "space_group": "P-4m2", "property": "relaxed structure and formation energy", "method": {"name": "r²SCAN", "program": "dft", "known_error": "On magnetic metals in our tests, it missed measured formation enthalpies by 0.08 eV per atom and volumes by 2% on average. Its competing phases and elements may have used any of our builds. Put on one zero, their energies agreed within 0.13 meV per atom in nine of ten, but about one magnetic run in fifty ended in another state."}, "notes": ["A learned potential took the relaxation's first steps, and DFT finished it. No distortion of lower symmetry was looked for, except any that an order of spins or orbitals brings, so the crystal may be unstable against one.", "The values with spin–orbit coupling rest on a further run, with no atom moved and the spins started along c. All the others leave it out.", "The hull is built from a list of measured and predicted phases of these elements, in the same method. Most of those were relaxed by a learned potential and then loosely by DFT, which in a few left the potential's cell as it was.", "In our tests the cohesive energies of 22 transition metals missed by 0.4 eV per atom on average, and a compound carries its elements' errors in proportion.", "The states at the Fermi level are averaged over about 0.1 eV.", "A label such as Al1 counts that element's sites, in the structure's order.", "Our list of phases has no other structure of this formula, so none was compared.", "r²SCAN can give a metal moments that are too large, or that the real one lacks, and can choose the wrong order."], "caution": "Some of these results are doubtful; see the notes after them.", "structure": {"cell": {"a": 4.418, "c": 6.269}, "sites": [["Hf", "1a", 0, 0, 0], ["Ta", "1c", 0.5, 0.5, 0.5], ["Mn", "2g", 0, 0.5, 0.2566], ["Ir", "2g", 0, 0.5, 0.7423], ["Al", "1b", 0.5, 0.5, 0], ["Al", "1d", 0, 0, 0.5]], "relaxed_in": "r²SCAN", "before_relaxation": {"source": "a calculated one from the Open Quantum Materials Database", "space_group": "P-4m2", "cell": {"a": 4.354, "c": 6.159}, "sites": [["Hf", "1a", 0, 0, 0], ["Ta", "1c", 0.5, 0.5, 0.5], ["Mn", "2g", 0, 0.5, 0.2575], ["Ir", "2g", 0, 0.5, 0.7446], ["Al", "1b", 0.5, 0.5, 0], ["Al", "1d", 0, 0, 0.5]]}}, "values": {"formation_energy_eV_per_atom": -0.625, "energy_above_hull_meV_per_atom": 64, "cohesive_energy_eV_per_atom": 5.9, "band_gap_eV": 0.0, "states_at_fermi_level_per_eV_per_atom": 0.51, "unenhanced_sommerfeld_coefficient_mJ_per_K2_per_mol_of_atoms": 1.21, "density_g_per_cm3": 12.32, "volume_Å3_per_atom": 15.29, "magnetic_order": "antiferromagnetic", "kind_of_order_is_decided_in_this_method": true, "net_moment_μB_per_formula_unit": 0.0, "formation_energy_with_spin_orbit_eV_per_atom": -0.63, "band_gap_with_spin_orbit_eV": 0.0, "states_at_fermi_level_with_spin_orbit_per_eV_per_atom": 0.54, "dimensions_of_bonding": 3, "is_polar": false, "nearest_neighbours_Å": {"Ir–Al": 2.68, "Mn–Al": 2.68, "Ta–Ir": 2.68, "Ta–Mn": 2.68, "Hf–Mn": 2.73}, "neighbours": {"Hf": "4 Mn at 2.73 Å, 4 Ir at 2.74 Å and 6 Al (4 at 3.12 and 2 at 3.13 Å)", "Ta": "4 Ir at 2.68 Å, 4 Mn at 2.68 Å and 6 Al (4 at 3.12 and 2 at 3.13 Å)", "Mn": "2 Ta at 2.68 Å, 4 Al (2 at 2.68 and 2 at 2.73 Å), 2 Hf at 2.73 Å and 5 Ir (1 at 3.04 and 4 at 3.12 Å)", "Ir": "2 Ta at 2.68 Å, 4 Al (2 at 2.68 and 2 at 2.74 Å), 2 Hf at 2.74 Å and 5 Mn (1 at 3.04 and 4 at 3.12 Å)", "Al1": "4 Mn at 2.73 Å, 4 Ir at 2.74 Å, 4 Hf at 3.12 Å and 2 Ta at 3.13 Å", "Al2": "4 Ir at 2.68 Å, 4 Mn at 2.68 Å, 4 Ta at 3.12 Å and 2 Hf at 3.13 Å"}, "lowest_mixture_of_other_formulas": [{"formula": "HfIrAl", "space_group": "Pnma", "share_of_atoms": 0.375, "formation_energy_eV_per_atom": -1.016, "structure_is_from": "OQMD"}, {"formula": "MnIr2Al4", "space_group": "R-3m", "share_of_atoms": 0.219, "formation_energy_eV_per_atom": -0.848, "structure_is_from": "Alexandria"}, {"formula": "Mn3Ir", "space_group": "Pm-3m", "share_of_atoms": 0.188, "formation_energy_eV_per_atom": -0.363, "structure_is_by_analogy": true}, {"formula": "TaMn", "space_group": "Pm-3m", "share_of_atoms": 0.156, "formation_energy_eV_per_atom": -0.131, "structure_is_by_analogy": true}, {"formula": "Ta3Ir", "space_group": "Pm-3n", "share_of_atoms": 0.062, "formation_energy_eV_per_atom": -0.542, "structure_is_by_analogy": true}], "energy_above_that_mixture_meV_per_atom": 64}, "notes_on_the_results": {"notes": ["The formation energy is relative to hcp Hf, bcc Ta, antiferromagnetic δ-Mn (lower in r²SCAN than its usual form), fcc Ir and fcc Al.", "In its magnetic order, a distortion strains the crystal by up to 0.4%, which is averaged out in the structure that is given."]}, "run_times": {"relaxation_and_ground_state": ["The learned potential PET-OMat, first guess at the structure, which DFT may not use (8 atoms): 15 s on 4 vCPUs (AMD EPYC).", "r²SCAN single point, 15 runs: from 13 s (8 atoms, 392 k-points, light settings) to 68 s (16 atoms, 196 k-points, spin-polarised, light settings) on 4 vCPUs, summing to 8.3 min.", "r²SCAN single point, 15 runs (spin-polarised): from 14 s (16 atoms, 200 k-points, light settings) to 2.3 min (32 atoms, 128 k-points, light settings) on 16 vCPUs (AMD EPYC), summing to 9.9 min.", "r²SCAN relaxation, 8 runs (spin-polarised): from 13 s (8 atoms, 294 k-points, 5 steps) to 1.7 min (32 atoms, 90 k-points, 5 steps) on 16 vCPUs (AMD EPYC), summing to 5.3 min.", "r²SCAN single point, 5 runs (8 atoms, spin-polarised, light settings): from 51 s (360 k-points) to 71 s (512 k-points) on 4 vCPUs, summing to 5.0 min.", "r²SCAN single point with band energies (16 atoms, 360 k-points, bands at 184 k-points, spin-polarised): 69 s on 16 vCPUs (AMD EPYC).", "r²SCAN single point with density of states (16 atoms, 5×5×5 k-mesh, 10×10×10 k-mesh for the density of states, spin-polarised): 43 s on 16 vCPUs (AMD EPYC).", "r²SCAN+SOC single point with density of states (16 atoms, 5×5×5 k-mesh, 10×10×10 k-mesh for the density of states): 2.3 min on 16 vCPUs (AMD EPYC).", "Together these used 6.1 vCPU-hours."]}}